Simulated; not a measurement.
{"formula": "Ca3Ni8Cu", "space_group": "R-3m", "property": "magnetic ground state among collinear orders", "method": {"name": "r²SCAN", "program": "dft", "known_error": "On metals of V to Ni other than oxides and halides in our tests, it told rightly whether a magnet has a net moment or is an antiferromagnet in 82 of 96, made strong magnets' net moments 14% too large on average, and gave moments to 13 of 22 that have no magnetic order. Its competing phases and elements may have used any of our builds. Put on one zero, their energies agreed within 0.13 meV per atom in nine of ten, but about one magnetic run in fifty ended in another state."}, "notes": ["The moments are spins alone, and a site's is that within a sphere whose radius is about 0.4 of its atom's shortest bond.", "A label such as Ca1 counts that element's sites, in the structure's order.", "Moments that are too large can reverse the polarisation's sign, as they do in iron.", "In our tests r²SCAN made most magnetic metals' net moments too large, a few by over half. A weak moment can be several times too large, and even a large one may not be real."], "caution": "Some of these results are doubtful; see the notes after them.", "structure": {"cell": {"a": 4.971, "c": 24.142}, "sites": [["Ca", "3a", 0, 0, 0], ["Ca", "6c", 0, 0, 0.1386], ["Ni", "6c", 0, 0, 0.3323], ["Ni", "18h", 0.1672, 0.8328, 0.2537], ["Cu", "3b", 0, 0, 0.5]], "relaxed_in": "r²SCAN", "starting_structure": "a calculated one from the Open Quantum Materials Database"}, "values": {"magnetic_order": "ferromagnetic", "kind_of_order_is_decided_in_this_method": false, "net_moment_μB_per_formula_unit": 2.77, "magnetisation_T": 0.19, "site_moments_μB": {"Ca1": -0.04, "Ca2": -0.05, "Ni1": 0.51, "Ni2": 0.41}, "spin_polarisation_at_fermi_level_percent": -46, "list_of_orders": [{"order": "parallel spins", "energy_meV_per_magnetic_atom": 0}, {"order": "spins opposed in none of the Ni1–Ni2 pairs at 2.42 Å, none of the Ni2–Ni2 pairs at 2.49 Å, none of the Ni1–Ni1 pairs at 2.87 Å and all of the Ni2–Ni2 pairs at 4.44 Å", "energy_meV_per_magnetic_atom": 1.9}, {"order": "spins opposed in none of the Ni1–Ni2 pairs at 2.42 Å, 1/3 of the Ni2–Ni2 pairs at 2.49 Å and all at 4.44 Å (0.3 μB on only 5/8 of the Ni)", "energy_meV_per_magnetic_atom": 20}]}, "ground_state": {"method": "r²SCAN", "program": "dft", "energy_above_hull_meV_per_atom": 3}, "notes_on_the_results": {"notes": ["By their coarse meshes of k-points, the list's energies can be several meV off.", "The polarisation is averaged over about 0.1 eV, and is negative since it favours the minority spin.", "The magnetic order is undecided, since the lowest states are too close to rank with confidence. One of them has opposed spins and no net moment, and the values are for another.", "This is the lowest state found from 34 collinear starts. The list's distances and energies, per Ni, are from rougher runs with fewer k-points, on the structure relaxed from parallel spins. With the two compared states relaxed and with the full k-points, the best other state lies 1.4 meV per Ni higher. The list leaves out further states, from +21 up."]}}